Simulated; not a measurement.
{"formula": "Na3Ga(HPO4)(PO4)(OH)", "space_group": "C2/m", "property": "large polarons", "method": {"name": "r²SCAN, by Fröhlich's model and Feynman's solution of it, from the band masses, the Born charges and the vibrations at Γ", "program": "dft", "known_error": "In our tests on six simple semiconductors and halides, the electrons' coupling lay within 20% of the value that follows from measurements in five (listed by Devreese, arXiv:cond-mat/0004497) and was half of it in CuCl (whose measured phonon we took from memory), and holes, edges of d or f bands and compounds of Pb, Bi or Po weren't tested."}, "notes": ["Masses are in electron masses, at the polar phonons' energy from each band edge, and α is the Fröhlich coupling. The model leaves out short-range forces, which can trap a carrier whatever its α.", "Here k is in the reciprocal vectors of the cell that is given.", "The remaining notes are on the crystal's structure and ground state.", "The gap in r²SCAN is typically 20 to 30% too narrow, by our tests."], "caution": "Some of these results are doubtful; see the notes after them.", "values": {"electron_frohlich_coupling": null, "electron_polaron_binding_meV": null, "electron_polaron_mass_m_e": null, "hole_frohlich_coupling": null, "hole_polaron_binding_meV": null, "hole_polaron_mass_m_e": null, "mean_longitudinal_polar_phonon_meV": null}, "structure": {"cell": {"a": 15.384, "b": 7.151, "c": 7.031, "beta": 96.48}, "sites": [["Na", "4e", 0.25, 0.25, 0], ["Na", "4h", 0, 0.2358, 0.5], ["Na", "4i", 0.3873, 0, 0.789], ["Ga", "4f", 0.25, 0.25, 0.5], ["H", "4i", 0.0588, 0, 0.893], ["H", "4i", 0.189, 0, 0.6827], ["P", "4i", 0.1188, 0, 0.2015], ["P", "4i", 0.3799, 0, 0.2743], ["O", "4i", 0.0269, 0, 0.2605], ["O", "4i", 0.117, 0, 0.974], ["O", "4i", 0.2411, 0, 0.6179], ["O", "4i", 0.3332, 0, 0.072], ["O", "4i", 0.4786, 0, 0.2829], ["O", "8j", 0.147, 0.3227, 0.6148], ["O", "8j", 0.17, 0.178, 0.2648]], "relaxed_in": "r²SCAN", "starting_structure": "a calculated one from the Materials Project"}, "ground_state": {"method": "r²SCAN", "program": "dft", "energy_above_hull_meV_per_atom": 0, "magnetic_order": "none"}, "notes_on_the_results": {"notes": ["A polar vibration is so soft that the coupling depends on small errors in the forces. The lowest polar one lies at 18 cm⁻¹, and its kinetic energy is 90% Na. Adding (2.5 meV)² to the square of each vibration's energy changes the coupling by more than our limit of 8%.", "ε∞ is 2.41 and ε₀ is too large to be sure of, and 1/ε∞ − 1/ε₀, as a mean over directions, is 0.308. The longitudinal polar modes that screen most lie between 3 and 145 meV. One mean stands for them only roughly. Of all this, only ε∞ counts as a value.", "Electrons, at Γ: the conductivity mass is 0.49, and α uses ⟨√m⟩² = 0.50. Summed over the polar modes, α is 5.00, and with a mean phonon of 37 meV the length √(ħ/2mω) is 14.4 Å. The polaron is bound by 199 meV, and its mass is 2.0. None of these numbers for the electrons counts as a value, since they rest on that soft vibration.", "Holes, at a point near k = (0, 0.42, 0): the conductivity mass is 19, and α uses ⟨√m⟩² = 21. Summed over the polar modes, α is 31.59, and with a mean phonon of 38 meV the length √(ħ/2mω) is 2.2 Å. The polaron is bound by 4090 meV, and its mass is 570000. With the band's anisotropy, the coupling is taken to add to the polaron's mass as α = 35.54 would in a round band. By direction and band, the masses run from about 13 to 52 or more, so one mass stands for them only roughly. The polaron's binding and mass are unsure, since so strongly coupled a carrier may well trap itself and hop, which a large polaron's model doesn't describe. None of these numbers for the holes counts as a value, since they rest on that soft vibration.", "The lowest vibration at Γ, at 18 cm⁻¹, is too near zero to tell whether the crystal would distort."]}, "run_times": {"this_property": ["r²SCAN DFPT Γ-point phonons, permittivity and Born charges with their ground state (34 atoms, 36 k-points, further k-points of its own for the field's response): 7 s on one H100 GPU.", "r²SCAN single point with band energies, 2 runs (34 atoms, 36 k-points): 33 s (bands at 105 k-points) and 37 s (bands at 197 k-points) on 16 vCPUs (Intel Xeon).", "r²SCAN single point with band energies (34 atoms, 36 k-points, bands at 1 k-point): 24 s on 4 vCPUs (Intel Xeon).", "Together these used 20 vCPU-minutes and 7 s of an H100."]}}